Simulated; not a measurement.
{"material": "amorphous SiO₂/largely crystalline HfO₂ with an oxide layer of 75% Th and 25% Ge", "family": "dipole layers between amorphous silica and largely crystalline hafnia", "design": {"dopant": "Ge", "codopant": "Th", "share": 75}, "added_cations_1e14_per_cm2": {"Ge": 1.81, "Th": 5.44}, "method": "Learned potentials made this structure. NEP89 quenched the two films, and PET-MAD relaxed them, and then, with every mass set to 25 u, melted the middle of the stack at 5000 K, held it at 3200 K for 4.5 ps, cooled it to 1400 K in 9 ps and then to 100 K, and relaxed it. r²SCAN at 500 eV (PAW, Γ point, dipole correction) then relaxed it for up to 12 steps, towards 0.12 eV/Å. Atoms tagged 0 stayed where the potentials put them, and those tagged 2 moved as one body. The undoped stacks' and crystalline oxides' values were calculated beforehand in the DFT code, with the same PAW files. A threshold shift is the vacuum step of a blank, which is the same stack with a layer of HfO₂, less this stack's.", "check_against_measurements": "This method missed its check: for six elements, differences between mean shifts were 0.32 V off, where 0.25 was allowed and predicting no change gives 0.44. That supports a large change's direction, and not its size. The other quantities are unchecked. No measured shift was compared for Ge. No measured shift was compared for Th.", "limits": "There is no silicon channel, gate metal or fixed charge, and the layer was put at the interface by hand. The potentials have no explicit long-range electrostatics. PET-MAD's energies favour large dipoles more than r²SCAN's do, so it probably exaggerates differences between layers. The slab's free faces can set its gap. The melt's height is fixed by an assumed volume for each oxide, which the added thickness mostly repeats.", "note": "This is one small glass. Its step scatters from glass to glass by 0.6 to 1.2 V, depending on the layer, so only the mean of many is a prediction. A state's shares are as the DFT code divides it among the atoms, and another division would give other shares.", "zero_of_the_shifts": "The blank only adds HfO₂ to HfO₂, which should shift nothing, yet its vacuum step lies 0.26 ± 0.05 V from that of the stack with no layer, for an unknown cause. So the zero of these shifts is unsure by about that much, and those from the blank were mostly more negative than the measured ones.", "threshold_shift_of_all_cells_V": {"mean": -0.305, "standard_error": 0.062, "cells": 126, "mean_from_the_stack_with_no_layer": -0.036}, "r2SCAN": {"vacuum_step_hafnia_less_silica_eV": -1.177, "slab_gap_eV": 3.761, "highest_filled_state_shares": {"Si": 0.0, "O": 0.95, "Hf": 0.05, "Th": 0.0, "Ge": 0.0}, "lowest_empty_state_shares": {"Si": 0.03, "O": 0.51, "Hf": 0.23, "Th": 0.18, "Ge": 0.05}, "threshold_shift_V": -0.755, "largest_force_left_eV_per_angstrom": 0.079, "dopants": {"Ge": {"effective_coordination_number": 3.97, "oxygen_bond_angstrom": 1.74, "share_of_its_oxygens_on_Si": 0.75, "share_of_its_oxygens_on_Hf": 0.25}, "Th": {"effective_coordination_number": 5.51, "oxygen_bond_angstrom": 2.323, "share_of_its_oxygens_on_Si": 0.4, "share_of_its_oxygens_on_Hf": 0.56}}, "Si_O_Si_bridges": 39, "oxygens_on_one_Si": 18, "O_O_bonds": 0}, "structure_from_the_learned_potentials": {"cell_angstrom": [10.5, 10.5, 29.0], "elements": "Si O O O O Si Si O O O Si O Si O O Si Si O Si Si O O O O O O O Si O O Si O O O O O O O Si O Si Si O O Si O Si O O O O Si O O O O Si O O O Si O O Si O O Si O O Si Si Si O Hf Hf O O O O O O O O Hf O Hf O O O O O Hf O Hf O Hf O O O O O Hf Hf O O Hf Hf O O O O O Hf Hf O O O O Hf Hf O O O O Hf Hf O O O O Hf Hf O O Hf Hf O Hf Hf O O O Hf O Th Th Ge O Th O Th O O O O O O Ge Th O O O O Th O O O O", "tags": "000001011011011100101010101100101100001101100101011011011110000110100100221222121111112221212121122121112212111222111122122112111222222112212211111111111111111111111111", "positions_angstrom": [[2.89, 8.423, 5.642], [7.888, 6.806, 5.99], [8.286, 2.009, 6.969], [9.665, 8.575, 5.494], [4.387, 8.602, 5.067], [10.154, 3.779, 14.24], [6.776, 9.222, 8.524], [4.621, 3.508, 10.036], [0.178, 4.028, 12.721], [8.072, 8.752, 7.66], [1.504, 1.455, 14.257], [10.176, 4.164, 9.72], [1.938, 3.24, 6.709], [7.454, 10.258, 9.533], [4.967, 8.718, 16.787], [8.997, 5.291, 9.766], [1.843, 8.073, 8.183], [3.144, 2.26, 6.23], [9.888, 7.108, 12.091], [1.388, 6.0, 6.184], [6.529, 1.968, 10.301], [4.971, 0.527, 5.477], [4.262, 8.742, 11.668], [1.742, 9.541, 5.285], [7.639, 4.874, 10.551], [8.966, 5.626, 8.178], [9.499, 6.623, 10.605], [4.425, 2.284, 14.516], [0.643, 9.047, 7.642], [0.4, 2.81, 6.405], [0.069, 1.183, 10.042], [2.182, 4.626, 5.946], [4.645, 6.349, 10.777], [5.672, 2.531, 13.538], [7.006, 9.18, 5.232], [5.868, 2.868, 5.921], [1.496, 6.551, 7.715], [10.315, 5.756, 5.886], [4.335, 7.86, 10.266], [5.733, 8.327, 9.511], [8.16, 8.385, 6.065], [7.602, 0.834, 10.726], [7.339, 0.359, 12.226], [10.125, 0.452, 6.014], [8.85, 5.644, 6.555], [1.192, 2.257, 10.458], [0.329, 9.528, 6.104], [2.76, 8.025, 9.607], [4.987, 1.571, 7.981], [9.138, 1.386, 10.756], [2.653, 4.747, 13.361], [9.874, 1.693, 6.986], [0.748, 10.26, 10.479], [6.934, 2.148, 16.341], [2.157, 7.042, 5.207], [9.873, 8.728, 12.219], [3.539, 8.642, 13.111], [1.961, 4.708, 10.794], [0.865, 6.508, 12.438], [5.635, 9.435, 7.397], [4.702, 1.822, 6.388], [6.578, 3.609, 8.283], [3.113, 8.473, 7.259], [1.463, 4.985, 12.314], [1.851, 5.93, 16.963], [1.97, 3.516, 8.294], [1.238, 3.711, 9.739], [10.328, 1.296, 8.471], [8.047, 4.34, 6.091], [5.587, 2.619, 9.125], [7.188, 3.207, 6.813], [5.518, 9.542, 5.783], [3.497, 2.041, 22.106], [10.496, 0.57, 23.499], [0.275, 9.667, 16.377], [6.992, 2.04, 22.11], [5.241, 4.528, 23.875], [5.247, 6.969, 23.926], [6.304, 1.157, 18.826], [5.248, 9.777, 23.872], [0.71, 2.709, 14.913], [6.158, 5.544, 13.804], [0.327, 3.078, 18.275], [1.925, 1.823, 18.751], [0.493, 0.51, 17.965], [0.097, 4.419, 19.779], [10.493, 4.568, 21.918], [10.491, 7.291, 22.113], [0.002, 9.819, 21.914], [8.833, 0.492, 19.595], [1.749, 9.774, 23.87], [5.072, 2.118, 17.552], [3.494, 4.569, 21.92], [3.455, 4.624, 19.784], [10.494, 2.043, 22.112], [8.607, 7.449, 18.548], [10.262, 8.551, 18.042], [3.494, 7.289, 22.116], [8.742, 4.528, 23.874], [10.082, 6.094, 18.769], [6.999, 7.287, 22.107], [0.164, 9.927, 19.832], [7.017, 10.019, 19.789], [7.209, 8.838, 18.115], [1.748, 1.716, 23.922], [3.497, 0.57, 23.497], [5.375, 7.565, 18.4], [8.74, 6.972, 23.933], [1.833, 3.306, 20.294], [7.328, 9.39, 14.752], [5.785, 3.994, 17.899], [3.5, 9.814, 21.915], [6.995, 5.821, 23.502], [8.743, 3.158, 22.401], [5.445, 8.67, 20.066], [2.003, 9.061, 12.959], [4.391, 3.554, 15.575], [3.398, 3.235, 18.294], [6.993, 0.572, 23.501], [8.744, 8.408, 22.398], [5.243, 3.68, 20.32], [1.742, 4.524, 23.874], [8.748, 9.78, 23.866], [3.484, 0.736, 17.822], [3.545, 9.952, 16.235], [1.744, 8.405, 22.398], [10.434, 8.081, 15.218], [8.637, 3.26, 14.413], [10.374, 5.169, 15.095], [5.242, 1.721, 23.928], [5.244, 3.16, 22.4], [5.247, 8.406, 22.399], [1.738, 6.966, 23.928], [6.995, 9.817, 21.917], [10.49, 5.82, 23.504], [6.99, 4.342, 19.536], [8.743, 3.486, 20.22], [1.745, 3.158, 22.398], [3.492, 5.819, 23.506], [3.8, 6.471, 18.879], [8.742, 1.72, 23.928], [6.996, 4.565, 21.919], [1.522, 7.161, 18.531], [6.936, 6.302, 19.051], [5.703, 4.651, 11.627], [6.885, 4.45, 15.89], [0.699, 9.831, 12.157], [8.115, 6.649, 16.077], [6.051, 7.722, 14.757], [4.272, 9.561, 14.237], [3.158, 5.539, 15.407], [8.723, 8.484, 20.244], [2.996, 1.92, 13.814], [1.705, 5.702, 19.931], [3.771, 7.21, 13.886], [2.143, 8.741, 17.036], [1.562, 0.713, 20.267], [9.485, 6.686, 14.957], [8.891, 1.893, 17.798], [0.517, 0.806, 13.119], [5.303, 6.23, 16.364], [1.736, 0.3, 15.388], [1.486, 8.424, 20.132], [7.534, 0.984, 14.322], [8.232, 4.073, 17.778], [9.294, 0.499, 15.926], [4.753, 1.122, 15.643], [8.846, 6.649, 13.291]]}, "structure_after_r2SCAN": {"cell_angstrom": [10.5, 10.5, 29.0], "elements": "Si O O O O Si Si O O O Si O Si O O Si Si O Si Si O O O O O O O Si O O Si O O O O O O O Si O Si Si O O Si O Si O O O O Si O O O O Si O O O Si O O Si O O Si O O Si Si Si O Hf Hf O O O O O O O O Hf O Hf O O O O O Hf O Hf O Hf O O O O O Hf Hf O O Hf Hf O O O O O Hf Hf O O O O Hf Hf O O O O Hf Hf O O O O Hf Hf O O Hf Hf O Hf Hf O O O Hf O Th Th Ge O Th O Th O O O O O O Ge Th O O O O Th O O O O", "tags": "000001011011011100101010101100101100001101100101011011011110000110100100221222121111112221212121122121112212111222111122122112111222222112212211111111111111111111111111", "positions_angstrom": [[2.89, 8.423, 5.642], [7.888, 6.806, 5.99], [8.286, 2.009, 6.969], [9.665, 8.575, 5.494], [4.387, 8.602, 5.067], [10.213, 3.809, 14.102], [6.776, 9.222, 8.524], [4.577, 3.488, 9.996], [0.231, 4.102, 12.598], [8.072, 8.752, 7.66], [1.57, 1.506, 14.096], [10.17, 4.145, 9.697], [1.938, 3.24, 6.709], [7.446, 10.332, 9.44], [4.995, 8.708, 16.578], [9.005, 5.282, 9.754], [1.843, 8.073, 8.183], [3.144, 2.26, 6.23], [9.907, 7.15, 12.006], [1.388, 6.0, 6.184], [6.547, 2.021, 10.302], [4.971, 0.527, 5.477], [4.293, 8.764, 11.587], [1.742, 9.541, 5.285], [7.668, 4.863, 10.549], [8.966, 5.626, 8.178], [9.522, 6.637, 10.538], [4.478, 2.311, 14.313], [0.643, 9.047, 7.642], [0.4, 2.81, 6.405], [0.08, 1.207, 10.035], [2.182, 4.626, 5.946], [4.64, 6.346, 10.738], [5.718, 2.559, 13.322], [7.006, 9.18, 5.232], [5.868, 2.868, 5.921], [1.496, 6.551, 7.715], [10.315, 5.756, 5.886], [4.345, 7.844, 10.218], [5.766, 8.313, 9.501], [8.16, 8.385, 6.065], [7.597, 0.844, 10.673], [7.281, 0.249, 12.112], [10.125, 0.452, 6.014], [8.85, 5.644, 6.555], [1.196, 2.287, 10.465], [0.329, 9.528, 6.104], [2.757, 8.026, 9.598], [4.987, 1.571, 7.981], [9.144, 1.375, 10.767], [2.723, 4.814, 13.237], [9.874, 1.693, 6.986], [0.794, 10.283, 10.402], [6.992, 2.172, 16.113], [2.157, 7.042, 5.207], [9.882, 8.77, 12.11], [3.568, 8.68, 13.017], [1.972, 4.788, 10.695], [0.895, 6.58, 12.368], [5.635, 9.435, 7.397], [4.702, 1.822, 6.388], [6.578, 3.609, 8.283], [3.113, 8.473, 7.259], [1.516, 5.069, 12.219], [1.797, 5.942, 16.732], [1.97, 3.516, 8.294], [1.237, 3.73, 9.721], [10.328, 1.296, 8.471], [8.047, 4.34, 6.091], [5.58, 2.62, 9.113], [7.188, 3.207, 6.813], [5.518, 9.542, 5.783], [3.529, 1.992, 21.836], [10.528, 0.521, 23.229], [0.348, 9.7, 16.155], [7.024, 1.991, 21.84], [5.273, 4.479, 23.605], [5.279, 6.92, 23.656], [6.415, 1.161, 18.578], [5.28, 9.728, 23.602], [0.798, 2.767, 14.764], [6.219, 5.58, 13.679], [0.365, 3.058, 18.033], [1.972, 1.795, 18.524], [0.537, 0.498, 17.756], [0.134, 4.404, 19.518], [10.525, 4.519, 21.648], [10.523, 7.243, 21.843], [0.033, 9.77, 21.644], [8.882, 0.461, 19.379], [1.781, 9.725, 23.6], [5.136, 2.128, 17.352], [3.526, 4.52, 21.65], [3.49, 4.593, 19.518], [10.526, 1.994, 21.842], [8.63, 7.427, 18.24], [10.292, 8.543, 17.782], [3.526, 7.24, 21.846], [8.774, 4.479, 23.604], [10.096, 6.095, 18.574], [7.03, 7.238, 21.837], [0.205, 9.906, 19.59], [7.073, 9.974, 19.54], [7.222, 8.82, 17.864], [1.78, 1.667, 23.652], [3.529, 0.521, 23.227], [5.417, 7.53, 18.172], [8.772, 6.923, 23.663], [1.876, 3.28, 20.032], [7.404, 9.436, 14.677], [5.836, 4.005, 17.675], [3.532, 9.765, 21.645], [7.027, 5.773, 23.232], [8.775, 3.109, 22.131], [5.48, 8.632, 19.834], [2.03, 9.095, 12.899], [4.472, 3.594, 15.345], [3.413, 3.244, 17.997], [7.025, 0.523, 23.231], [8.776, 8.359, 22.128], [5.27, 3.609, 20.049], [1.774, 4.475, 23.604], [8.78, 9.732, 23.596], [3.584, 0.722, 17.672], [3.601, 9.972, 16.078], [1.776, 8.356, 22.128], [10.526, 8.126, 14.98], [8.707, 3.253, 14.229], [10.352, 5.177, 14.986], [5.274, 1.672, 23.658], [5.275, 3.111, 22.13], [5.279, 8.357, 22.129], [1.77, 6.918, 23.658], [7.027, 9.769, 21.647], [10.522, 5.771, 23.234], [7.024, 4.33, 19.322], [8.78, 3.43, 19.959], [1.777, 3.109, 22.128], [3.523, 5.771, 23.236], [3.856, 6.402, 18.588], [8.774, 1.672, 23.658], [7.027, 4.516, 21.649], [1.509, 7.154, 18.29], [6.98, 6.28, 18.831], [5.699, 4.618, 11.581], [6.966, 4.488, 15.701], [0.734, 9.844, 12.071], [8.221, 6.73, 15.987], [6.119, 7.798, 14.572], [4.349, 9.614, 14.089], [3.259, 5.572, 15.302], [8.738, 8.455, 19.974], [3.047, 1.965, 13.595], [1.746, 5.671, 19.657], [3.796, 7.261, 13.799], [2.18, 8.754, 16.816], [1.605, 0.693, 20.045], [9.56, 6.734, 14.832], [8.926, 1.89, 17.621], [0.541, 0.836, 13.012], [5.446, 6.263, 16.188], [1.826, 0.373, 15.238], [1.524, 8.403, 19.891], [7.642, 1.003, 14.148], [8.295, 4.081, 17.562], [9.375, 0.545, 15.721], [4.769, 1.166, 15.456], [8.856, 6.696, 13.198]]}, "run_times": ["melt and quench of 2 cells with the learned potential PET-MAD, 64 runs (168 atoms): 3,576 to 6,918 s each on 4 vCPUs (AMD EPYC, Intel Xeon).", "r²SCAN relaxation, 127 runs (168 atoms): 183 to 1,219 s each on 16 vCPUs (AMD EPYC, Intel Xeon).", "HSE06 single point, 4 runs (168 atoms): 518 to 1,259 s each on 16 vCPUs (AMD EPYC, Intel Xeon)."]}